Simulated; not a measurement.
{"fragment": "CHCHCC", "formula": "C4H2", "face": "β-Mo₂N(001)", "about": "Part of a network of reactions for the thermal atomic layer deposition of Mo2N on itself. The slab was cut from the crystal at rev-vdW-DF2's lattice (a = 4.244, c = 7.987 Å), and is 10.3 Å thick, with its lowest 67% of atoms held and Mo and N outermost. In rev-vdW-DF2 it had the lowest surface energy of 12 endings with the film's own formula, of 8 low-index faces that aren't polar, each in its smallest cell. In rev-vdW-DF2's tests of this slab with Cl, CO and an adatom, a finer k-mesh than the energies' moved an energy of adsorption by up to 0.03 eV (1.3%), a wider cell (where the site was the same) by 0.01 eV (0.4%), and more held layers by 0.01 eV (0.6%), where the percentages are of those energies' mean size. In rev-vdW-DF2 3.5% of the bulk crystal's phonon modes are imaginary, down to 125i cm⁻¹, so it may distort, though this slab didn't. By that functional's static energies this ending would take up more N wherever the film is stable, so a lone fragment here binds to a face that would probably be partly covered. Vibrations are taken on a rigid slab, so by the reduced mass the stretch of a bond to one of its N, other than H's, can be a quarter or more too low. The film is taken to be this form of the crystal, though it may grow in another, or be amorphous.", "method": "Plane-wave PAW DFT. rev-vdW-DF2 made the structures and vibrations, from starts that learned potentials proposed, and r²SCAN+rVV10, optB88-vdW and RPBE are single points on those structures. optB88-vdW is close kin to rev-vdW-DF2, so their agreement shows little, and RPBE has no dispersion, so it binds large fragments too weakly. A star marks what is adsorbed. Each fragment is alone in its cell on a clean face, where a film that grows is crowded and rough. Energies are electronic, with no zero-point energy unless they say so. The slab is Mo72N36, with its lowest 72 atoms held, in a cell of 1.08 nm² by 27.5 Å, with a dipole correction. Its k-mesh is 2×2 shifted for structures and 3×3 shifted for energies, which are extrapolated from a Gaussian smearing of 0.2 eV. Each energy had a search for lower electronic states. rev-vdW-DF2's also tested for a magnet, and the other methods have spin only where it found one. Free molecules and solids were relaxed in rev-vdW-DF2 too, in cells and meshes of their own, and each method has one cutoff for them and the slab. Atoms count as bonded within 1.22 times the sum of their covalent radii plus 0.1 Å, and hollows of different stacking aren't told apart. Wavenumbers are with the slab held still, so by the reduced mass the stretch of a bond to one of its atoms is too low, by up to about half where that atom is much the lighter.", "search": "The learned potential PET-MAD relaxed 112 starts, which were made by docking it at random sites. It then tried 64 changes to the lowest. Another learned potential relaxed 144 more starts. DFT relaxed 2 of the proposed structures.", "known_errors": ["Against 9 binding energies of H, O and small molecules on Ru, Rh and Ir, derived from measurements, the mean absolute error was 0.33 eV (29% of the mean size) in rev-vdW-DF2, 0.49 (43%) in r²SCAN+rVV10, 0.33 (29%) in optB88-vdW and 0.29 (25%) in RPBE. In rev-vdW-DF2, all of them were too strong. RPBE's error is mostly that of NH₃ and two alkanes, which it binds too weakly or not at all. In rev-vdW-DF2, 7 differences between them of over 0.2 eV (0.61 on average) were 25% off, and 100% had the right sign. So rev-vdW-DF2 missed our pass mark (0.2 eV and 25%, with differences under 50% off and 85% right in sign). Trends between faces are barely tested. No measured case had a halogen, a precursor or a large ligand, or was on Mo or a compound.", "A random 75 early fragments were searched again, about three times as hard and from another seed. In rev-vdW-DF2 that found a state over 0.1 eV lower (3% of a mean formation energy) in 6 of them, by at most 0.8 eV. The larger ones among them had had about 50 to 65 starts on PET-MAD, where later ones have 112."], "first_starts_that_became_something_else_on_PET-MAD": {"cyclo[CCCHCH]*": 1}, "formation_energy_eV": {"reaction": "4 CH4(g) → CHCHCC* + 7 H2(g)", "rev-vdW-DF2": 4.18, "r²SCAN+rVV10": 4.68, "optB88-vdW": 4.24, "RPBE": 5.65, "range": "1.47 eV, 31% of their mean size (0.50 eV without RPBE)", "signs": "agree"}, "in_rev-vdW-DF2": {"bonded": "C to 4 Mo; C to 2 Mo (×2); C to 1 Mo", "bonds_to_the_slab_Å": {"C1–Mo(s)": [2.15, 2.21, 2.34, 2.43], "C2–Mo(s)": [2.14, 2.25], "C3–Mo(s)": [2.27], "C5–Mo(s)": [2.17, 2.4]}, "own_bonds_Å": {"C1–C2": 1.4, "C2–C3": 1.46, "C3–H4": 1.1, "C3–C5": 1.43, "C5–H6": 1.1}, "bader_charge_e": -1.65, "bader_charges_e": {"C1": -0.76, "C2": -0.39, "C3": -0.14, "H4": 0.04, "C5": -0.42, "H6": 0.01}, "work_function_eV": {"clean": 4.15, "with_it": 4.2}, "d_band_centre_of_the_bonded_atoms_when_clean_eV": -0.29, "largest_move_of_a_slab_atom_Å": 0.35, "wavenumbers_cm-1": "213 276 317 332 401 411 495 509 649 750 885 920 1137 1183 1284 1318 2947 2987", "poses_and_their_eV_above_it_on_the_structures_mesh": [["C to 4 Mo; C to 2 Mo (×2); C to 1 Mo", 0.0], ["C to 4 Mo; C to 2 Mo (×2); C to 1 Mo", 0.02]], "structure_Å": "C1 0.00 0.00 0.78; C2 1.27 0.00 1.35; C3 1.99 -1.10 1.97; H4 1.45 -1.60 2.79; C5 3.21 -1.71 1.52; H6 3.45 -2.59 2.13; Mo(s) -1.39 -1.39 -0.23; Mo(s) 1.58 1.37 -0.26; Mo(s) -1.29 1.38 -0.25; Mo(s) 1.53 -1.61 -0.19; Mo(s) 4.44 -1.50 -0.25"}, "run_times": ["a search for a fragment's poses with the learned potential PET-MAD (114 atoms): 690 s on 16 vCPUs (AMD EPYC).", "relaxations with a learned potential, and not DFT (114 atoms): 21 s on one shared H100.", "rev-vdW-DF2 relaxation of a slab, 3 runs (108 to 114 atoms): 56 to 378 s each on 16 vCPUs (AMD EPYC, Intel Xeon).", "rev-vdW-DF2 single point on a slab, with a search for lower electronic states, 3 runs (108 to 114 atoms): 31 to 1,487 s each on 16 vCPUs (AMD EPYC, Intel Xeon).", "r²SCAN+rVV10 single point on a slab, with a search for lower electronic states, 2 runs (108 to 114 atoms): 227 to 256 s each on 16 vCPUs (AMD EPYC).", "optB88-vdW single point on a slab, with a search for lower electronic states, 2 runs (108 to 114 atoms): 95 to 122 s each on 16 vCPUs (AMD EPYC, Intel Xeon).", "RPBE single point on a slab, with a search for lower electronic states, 2 runs (108 to 114 atoms): 90 to 122 s each on 16 vCPUs (Intel Xeon).", "rev-vdW-DF2 force constants of an adsorbate by finite differences in the DFT code (114 atoms): 672 s on 16 vCPUs (AMD EPYC)."]}